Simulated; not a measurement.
{"formula": "Tl6ICl5", "space_group": "C2/m", "property": "electric field gradients and quadrupole couplings", "method": {"name": "r²SCAN+rVV10", "program": "dft", "known_error": "In our tests on 74 crystals, 83 quadrupole couplings of various elements lay typically 10% from the measured ones, and within 25% four times in five, though small ones can be far off."}, "notes": ["The gradients are for atoms at rest. Vzz is the tensor's principal value of largest size. A coupling is the size of eQVzz/h, for the isotope's tabulated quadrupole moment Q (Stone, IAEA, INDC(NDS)-0833, 2021). A site's number counts its element's sites in the structure's order.", "Spin–orbit coupling is left out, which can move the gradients at and beside Tl and I. In our tests it moved some heavy elements' by next to nothing, and Bi's in Bi₂Se₃ by over half.", "We haven't compared a gradient at Tl1 and Tl2 with measurement, so the known error doesn't cover it.", "The remaining notes are on the crystal's structure and ground state.", "Without spin–orbit coupling, the gap in r²SCAN+rVV10 of a halide of Tl or Pb is typically about 10% too narrow.", "With spin–orbit coupling a gap in r²SCAN+rVV10 is usually too narrow, so it needn't be nearer the real one than the gap without."], "caution": "Some of these results are doubtful; see the notes after them.", "structure": {"cell": {"a": 7.629, "b": 14.17, "c": 7.943, "beta": 111.82}, "sites": [["Tl", "4i", 0.2812, 0, 0.7545], ["Tl", "8j", 0.2302, 0.3236, 0.7318], ["I", "2a", 0, 0, 0], ["Cl", "2d", 0, 0.5, 0.5], ["Cl", "4g", 0, 0.3184, 0], ["Cl", "4h", 0, 0.1457, 0.5]], "relaxed_in": "r²SCAN+rVV10", "starting_structure": "a calculated one from the Alexandria database"}, "values": {"sites": {"Tl1": {"Vzz_1e21_V_per_m2": -6.45, "asymmetry": 0.07}, "Tl2": {"Vzz_1e21_V_per_m2": 4.86, "asymmetry": 0.5}, "I": {"Vzz_1e21_V_per_m2": 3.72, "asymmetry": 0.65, "isotope": "127I", "quadrupole_coupling_size_MHz": 62.0, "highest_NQR_line_MHz": 17.4}, "Cl1": {"Vzz_1e21_V_per_m2": -1.55, "asymmetry": 0.05, "Vzz_axis": "at 81° to its shortest bond (to Tl)", "isotope": "35Cl", "quadrupole_coupling_size_MHz": 3.06, "highest_NQR_line_MHz": 1.53}, "Cl2": {"Vzz_1e21_V_per_m2": 0.91, "asymmetry": 0.46, "Vzz_axis": "at 60° to its shortest bond (to Tl)", "isotope": "35Cl", "quadrupole_coupling_size_MHz": 1.79, "highest_NQR_line_MHz": 0.929}, "Cl3": {"Vzz_1e21_V_per_m2": -0.4, "asymmetry": 0.91, "Vzz_axis": "at 70° to its shortest bond (to Tl)", "isotope": "35Cl", "quadrupole_coupling_size_MHz": 0.799, "highest_NQR_line_MHz": 0.451}}}, "ground_state": {"method": "r²SCAN+rVV10", "program": "dft", "energy_above_hull_meV_per_atom": 42, "magnetic_order": "none"}, "notes_on_the_results": {"notes": ["By Löwdin's projections, Cl1's p orbital along the axis of Vzz holds 1.84 electrons, and the two across it 1.80 each on average; Cl2's p orbital along the axis of Vzz holds 1.80 electrons, and the two across it 1.82 each on average; Cl3's p orbital along the axis of Vzz holds 1.83 electrons, and the two across it 1.81 each on average. These counts move charge from anions to cations, so they compare only between sites with like neighbours, and to about 0.03 electron. In our tests an imbalance of under 0.2 electron followed the gradient poorly.", "Where the asymmetry is near 1, Vzz's sign and axis say little."]}, "run_times": {"this_property": ["r²SCAN+rVV10 single point with electric field gradients (12 atoms, 108 k-points): 13 s on 16 vCPUs (Intel Xeon).", "r²SCAN+rVV10 single point (12 atoms, 108 k-points): 28 s on 16 vCPUs (Intel Xeon).", "Together these used 11 vCPU-minutes."]}}